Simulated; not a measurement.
{"formula": "FePd2", "space_group": "Immm", "property": "magnetic ground state among collinear orders", "method": {"name": "r²SCAN", "program": "dft", "known_error": "On metals of V to Ni other than oxides and halides in our tests, it told rightly whether a magnet has a net moment or is an antiferromagnet in 82 of 96, made strong magnets' net moments 14% too large on average, and gave moments to 13 of 22 that have no magnetic order. Its competing phases and elements may have used one too. Put on one zero, their energies agreed within 0.13 meV per atom in nine of ten, but about one magnetic run in fifty ended in another state."}, "notes": ["The moments are spins alone, and a site's is that within a sphere whose radius is about 0.4 of its atom's shortest bond.", "Moments that are too large can reverse the polarisation's sign, as they do in iron.", "In our tests r²SCAN made most magnetic metals' net moments too large, a few by over half. A weak moment can be several times too large, and even a large one may not be real."], "caution": "Some of these results are doubtful; see the notes after them.", "values": {"magnetic_order": "ferromagnetic", "kind_of_order_is_decided_in_this_method": true, "net_moment_μB_per_formula_unit": 3.87, "magnetisation_T": 1.06, "site_moments_μB": {"Fe": 3.43, "Pd": 0.29}, "spin_polarisation_at_fermi_level_percent": -48, "list_of_orders": [{"order": "parallel spins", "energy_meV_per_magnetic_atom": 0}, {"order": "spins opposed in none of the Fe–Fe pairs at 2.80 Å, none at 3.57 Å and half at 4.83 Å", "energy_meV_per_magnetic_atom": 51}, {"order": "spins opposed in half of the Fe–Fe pairs at 2.80 Å, none at 3.57 Å and 1/4 at 4.83 Å", "energy_meV_per_magnetic_atom": 96}, {"order": "spins opposed in none of the Fe–Fe pairs at 2.80 Å, none at 3.57 Å and all at 4.83 Å", "energy_meV_per_magnetic_atom": 99}, {"order": "spins opposed in all of the Fe–Fe pairs at 2.80 Å, none at 3.57 Å and half at 4.83 Å", "energy_meV_per_magnetic_atom": 161}]}, "structure": {"cell": {"a": 2.814, "b": 3.544, "c": 8.553}, "sites": [["Fe", "2a", 0, 0, 0], ["Pd", "4i", 0, 0, 0.3413]], "relaxed_in": "r²SCAN", "starting_structure": "a calculated one from the Alexandria database"}, "ground_state": {"method": "r²SCAN", "program": "dft", "energy_above_hull_meV_per_atom": 0}, "notes_on_the_results": {"notes": ["By their coarse meshes of k-points, the list's energies can be several meV off.", "The polarisation is averaged over about 0.1 eV, and is negative since it favours the minority spin.", "This is the lowest state found from ten collinear starts. The list's distances and energies, per Fe, are from rougher runs with fewer k-points, on the structure relaxed from parallel spins. One opposed order ends in a cell of another shape, which differs from this one by a strain of up to 21%, and lies 36 meV per Fe above this state. That isn't a coupling of the spins. An order that turns over less often, as with two layers up and two down, lies closer to parallel spins, at +51 meV per Fe in the rougher runs, but isn't counted as the best other state. The list leaves out further states, from +152 up."]}}